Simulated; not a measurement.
{"formula": "Rb2TcI4Br2", "space_group": "C2/m", "property": "electric field gradients and quadrupole couplings", "method": {"name": "r²SCAN+rVV10", "program": "dft", "known_error": "In our tests on 74 crystals, none a known magnet or with a U, 83 quadrupole couplings lay typically 10% from the measured ones, but small ones can be far off, and in four salts with nearly degenerate d orbitals Fe's Mössbauer splittings were mostly 1.6 to 3 times too large."}, "notes": ["The gradients are for atoms at rest. Vzz is the tensor's principal value of largest size. A coupling is the size of eQVzz/h, for the isotope's tabulated quadrupole moment Q (Stone, IAEA, INDC(NDS)-0833, 2021). A site's number counts its element's sites in the structure's order.", "Spin–orbit coupling is left out, which can move the gradients at and beside I. In our tests it moved some heavy elements' by next to nothing, and Bi's in Bi₂Se₃ by over half.", "The gradients are those of the magnetic state, whose order, uneven filling of the orbitals or slight distortion can give a site a gradient or an asymmetry that the structure's symmetry forbids. Where it makes a site's atoms differ, the largest is given. An NQR line leaves out the hyperfine field of that order, which would split it.", "The remaining notes are on the crystal's structure and ground state.", "Without a U, the gap in r²SCAN+rVV10 of a compound with moments on an open d shell can be several times too narrow.", "r²SCAN+rVV10 can choose the wrong magnetic order, or give one to a crystal that really has none."], "structure": {"cell": {"a": 10.383, "b": 11.42, "c": 7.629, "beta": 133.05}, "sites": [["Rb", "4h", 0, 0.2273, 0.5], ["Tc", "2a", 0, 0, 0], ["I", "4g", 0, 0.2408, 0], ["I", "4i", 0.2822, 0, 0.4872], ["Br", "4i", 0.2077, 0, 0.9355]], "relaxed_in": "r²SCAN+rVV10", "starting_structure": "a calculated one from the Alexandria database"}, "values": {"sites": {"Rb": {"Vzz_1e21_V_per_m2": 0.58, "asymmetry": 0.29, "isotope": "87Rb", "quadrupole_coupling_size_MHz": 1.88, "highest_NQR_line_MHz": 0.955}, "Tc": {"Vzz_1e21_V_per_m2": -2.35, "asymmetry": 0.45, "isotope": "99Tc", "quadrupole_coupling_size_MHz": 7.33, "highest_NQR_line_MHz": 1.2}, "I1": {"Vzz_1e21_V_per_m2": 47.8, "asymmetry": 0.06, "isotope": "127I", "quadrupole_coupling_size_MHz": 796, "highest_NQR_line_MHz": 239}, "I2": {"Vzz_1e21_V_per_m2": 48.2, "asymmetry": 0.11, "isotope": "127I", "quadrupole_coupling_size_MHz": 801, "highest_NQR_line_MHz": 240}, "Br": {"Vzz_1e21_V_per_m2": 31.5, "asymmetry": 0.02, "Vzz_axis": "towards a neighbouring Tc", "isotope": "79Br", "quadrupole_coupling_size_MHz": 235, "highest_NQR_line_MHz": 118}}}, "ground_state": {"method": "r²SCAN+rVV10", "program": "dft", "energy_above_hull_meV_per_atom": 2, "magnetic_order": "antiferromagnetic"}, "notes_on_the_results": {"notes": ["By Löwdin's projections, Br's p orbital along the axis of Vzz holds 1.62 electrons, and the two across it 1.91 each on average. These counts move charge from anions to cations, so they compare only between sites with like neighbours, and to about 0.03 electron. In our tests such counts followed large changes of a gradient, but not always those of about 10%."]}, "run_times": {"this_property": ["r²SCAN+rVV10 single point with electric field gradients (18 atoms, 64 k-points, spin-polarised): 48 s on 16 vCPUs (Intel Xeon).", "r²SCAN+rVV10 single point (18 atoms, 64 k-points, spin-polarised): 61 s on 16 vCPUs (Intel Xeon).", "Together these used 29 vCPU-minutes."]}}